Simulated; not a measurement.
{"formula": "VCrSi4", "space_group": "C2/m", "property": "plasma frequency and Fermi velocity", "method": {"name": "r²SCAN", "program": "The DFT code and BoltzTraP2 26.3.1", "known_error": "In our tests on 28 metals, its plasma frequencies missed the measured ones by 13% in the median and were mostly too high, most of all in the magnets Fe and FeSn, at 1.7 and 2.6 times the measured."}, "notes": ["BoltzTraP2 interpolated the bands from 845 irreducible k-points. The sums over the Fermi surface are at 300 K, without spin–orbit coupling. The plasma frequency is Drude's, unscreened. All electrons are taken to have one mean free path λ, which isn't calculated. Correlations that make electrons heavier are left out.", "The remaining notes are on the crystal's structure and ground state.", "r²SCAN puts the magnetic metals Cr, Fe and Co too low in energy beside many of their compounds, so one that has been made can seem unstable, most of all where that element is among its competing phases."], "values": {"plasma_frequency_eV": 3.33, "rms_fermi_velocity_1e5_m_per_s": 3.6, "resistivity_times_mean_free_path_1e-16_ohm_m2": 16.5, "lowest_plasma_frequency_eV": 2.39, "highest_plasma_frequency_eV": 4.03, "resistivity_times_mean_free_path_along_best_axis_1e-16_ohm_m2": 12.4, "resistivity_times_mean_free_path_along_worst_axis_1e-16_ohm_m2": 28.5}, "structure": {"cell": {"a": 8.217, "b": 3.063, "c": 6.214, "beta": 112.17}, "sites": [["V", "2a", 0, 0, 0], ["Cr", "2c", 0, 0, 0.5], ["Si", "4i", 0.3357, 0, 0.1721], ["Si", "4i", 0.3372, 0, 0.6645]], "relaxed_in": "r²SCAN", "starting_structure": "a calculated one from the Alexandria database"}, "ground_state": {"method": "r²SCAN", "program": "dft", "energy_above_hull_meV_per_atom": 44, "magnetic_order": "none"}, "notes_on_the_results": {"notes": ["The plasma frequency is 4.03 eV along b, 3.36 at 4° from c and 2.39 at 4° from the normal to the bc plane, with a root mean square of 3.33. On their own k-mesh, these sums have 0.40 states per eV and atom at the Fermi level.", "The resistivity times λ is 12.4 × 10⁻¹⁶ Ω m² along b, 15.2 at 5° from c and 28.5 at 5° from the normal to the bc plane, with a harmonic mean of 16.5.", "The remaining notes are on the crystal's structure and ground state.", "Another structure of this formula, one from the Materials Project in space group P2, lies 21 meV per atom below the crystal."]}, "run_times": {"this_property": ["r²SCAN single point with band energies (6 atoms, 735 k-points, bands at 262 k-points): 22 s on 4 vCPUs (Intel Xeon).", "r²SCAN single point with band energies, 2 runs (6 atoms, 735 k-points): 11 s (bands at 320 k-points) and 15 s (bands at 845 k-points) on 16 vCPUs (Intel Xeon).", "BoltzTraP2, band interpolation and Boltzmann transport, 2 runs (6 atoms, 5 bands): 6 s (845 irreducible k-points) and 7 s (262 irreducible k-points) on 4 vCPUs (AMD EPYC).", "Together these used 9.3 vCPU-minutes."]}}